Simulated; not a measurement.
{"formula": "YZn", "space_group": "Pm-3m", "property": "Bader charges", "method": {"name": "r²SCAN, with Bader's analysis of the density", "program": "our DFT code", "known_error": "In our tests on over 100 crystals, our DFT code's and VASP's mean charges of an element differed by 0.01 e in the median, and by about 0.3 e at most, in perchlorates, where our DFT code's match a calculation with all the electrons."}, "notes": ["A Bader charge is not an oxidation state: in a salt it's usually smaller, and in an alloy it also counts how the atoms share the space.", "Our own script averages the atoms' charges, and gives any maximum of the density on a bond between two like atoms of a non-metal or metalloid to those atoms.", "Electrons between the atoms, as in an electride, count as an atom's unless the density has a maximum there."], "values": {"mean_charges_e": {"Y": 1.49, "Zn": -1.49}, "mean_basin_volumes_Å3": {"Y": 17.6, "Zn": 27.8}}, "structure": {"cell": {"a": 3.566}, "sites": [["Y", "1a", 0, 0, 0], ["Zn", "1b", 0.5, 0.5, 0.5]], "relaxed_in": "r²SCAN", "starting_structure": "a measured one from the Crystallography Open Database"}, "ground_state": {"method": "r²SCAN", "program": "our DFT code", "energy_above_hull_meV_per_atom": 0, "magnetic_order": "none"}, "run_times": {"this_property": ["Our DFT code, r²SCAN single point with Bader charges (2 atoms, 4,394 k-points): 4 s on 4 vCPUs (AMD EPYC)."]}}